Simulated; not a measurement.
{"formula": "Zr4BiAsP2", "space_group": "P-6m2", "property": "Bader charges", "method": {"name": "r²SCAN, with Bader's analysis of the density", "program": "our DFT code", "known_error": "In our tests on over 100 crystals, our DFT code's and VASP's mean charges of an element differed by 0.01 e in the median, and by about 0.3 e at most, in perchlorates, where our DFT code's match a calculation with all the electrons."}, "notes": ["Sites are numbered by element in the order of the structure's list, and are given only where an element's atoms differ by 0.05 e or more.", "A Bader charge is not an oxidation state: in a salt it's usually smaller, and in an alloy it also counts how the atoms share the space.", "Our own script averages the atoms' charges, and gives any maximum of the density on a bond between two like atoms of a non-metal or metalloid to those atoms.", "Electrons between the atoms, as in an electride, count as an atom's unless the density has a maximum there.", "The values leave out spin–orbit coupling."], "structure": {"cell": {"a": 3.805, "c": 13.21}, "sites": [["Zr", "2g", 0, 0, 0.3678], ["Zr", "2h", "1/3", "2/3", 0.1576], ["Bi", "1a", 0, 0, 0], ["As", "1d", "1/3", "2/3", 0.5], ["P", "2i", "2/3", "1/3", 0.2609]], "relaxed_in": "r²SCAN", "starting_structure": "a calculated one from the Open Quantum Materials Database"}, "values": {"mean_charges_e": {"Zr": 1.62, "Bi": -1.15, "As": -1.49, "P": -1.91}, "charges_of_unlike_sites_e": {"Zr1": 1.69, "Zr2": 1.55}, "mean_basin_volumes_Å3": {"Zr": 14.6, "Bi": 32.7, "As": 26.9, "P": 23.9}}, "ground_state": {"method": "r²SCAN", "program": "our DFT code", "energy_above_hull_meV_per_atom": 5, "magnetic_order": "none"}, "run_times": {"this_property": ["Our DFT code, r²SCAN single point with Bader charges (8 atoms, 676 k-points): 25 s on 4 vCPUs (AMD EPYC)."]}}